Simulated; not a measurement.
{"formula": "Mo3Mn3B8", "space_group": "Pmm2", "property": "electric field gradients and quadrupole couplings", "method": {"name": "r²SCAN", "program": "dft", "known_error": "In our tests on 74 crystals, none a known magnet or with a U, 83 quadrupole couplings lay typically 10% from the measured ones, but small ones can be far off, and in four salts with nearly degenerate d orbitals Fe's Mössbauer splittings were mostly 1.6 to 3 times too large."}, "notes": ["The gradients are for atoms at rest. Vzz is the tensor's principal value of largest size. A coupling is the size of eQVzz/h, for the isotope's tabulated quadrupole moment Q (Stone, IAEA, INDC(NDS)-0833, 2021). A site's number counts its element's sites in the structure's order.", "The gradients are those of the magnetic state, whose order, uneven filling of the orbitals or slight distortion can give a site a gradient or an asymmetry that the structure's symmetry forbids. Where it makes a site's atoms differ, the largest is given. An NQR line leaves out the hyperfine field of that order, which would split it.", "The remaining notes are on the crystal's structure and ground state.", "r²SCAN can give a metal moments that are too large, or that the real one lacks, and can choose the wrong order."], "caution": "Some of these results are doubtful; see the notes after them.", "structure": {"cell": {"a": 3.027, "b": 3.113, "c": 13.175}, "sites": [["Mo", "1a", 0, 0, 0], ["Mo", "1b", 0, 0.5, 0.3168], ["Mo", "1c", 0.5, 0, 0.8072], ["Mn", "1a", 0, 0, 0.6225], ["Mn", "1d", 0.5, 0.5, 0.135], ["Mn", "1d", 0.5, 0.5, 0.4993], ["B", "1a", 0, 0, 0.1752], ["B", "1a", 0, 0, 0.4592], ["B", "1b", 0, 0.5, 0.7364], ["B", "1b", 0, 0.5, 0.8748], ["B", "1c", 0.5, 0, 0.2479], ["B", "1c", 0.5, 0, 0.3868], ["B", "1d", 0.5, 0.5, 0.6645], ["B", "1d", 0.5, 0.5, 0.9504]], "relaxed_in": "r²SCAN", "starting_structure": "a calculated one from the Materials Project"}, "values": {"sites": {"Mo1": {"Vzz_1e21_V_per_m2": -2.43, "asymmetry": 0.71, "isotope": "95Mo", "quadrupole_coupling_size_MHz": 1.29, "highest_NQR_line_MHz": 0.358}, "Mo2": {"Vzz_1e21_V_per_m2": 4.29, "asymmetry": 0.3, "isotope": "95Mo", "quadrupole_coupling_size_MHz": 2.28, "highest_NQR_line_MHz": 0.673}, "Mo3": {"Vzz_1e21_V_per_m2": 4.89, "asymmetry": 0.09, "isotope": "95Mo", "quadrupole_coupling_size_MHz": 2.6, "highest_NQR_line_MHz": 0.78}, "Mn1": {"Vzz_1e21_V_per_m2": -2.41, "asymmetry": 0.3, "isotope": "55Mn", "quadrupole_coupling_size_MHz": 19.2, "highest_NQR_line_MHz": 5.67}, "Mn2": {"Vzz_1e21_V_per_m2": 0.51, "asymmetry": 0.09, "isotope": "55Mn", "quadrupole_coupling_size_MHz": 4.06, "highest_NQR_line_MHz": 1.22}, "Mn3": {"Vzz_1e21_V_per_m2": -2.04, "asymmetry": 0.11, "isotope": "55Mn", "quadrupole_coupling_size_MHz": 16.3, "highest_NQR_line_MHz": 4.88}, "B1": {"Vzz_1e21_V_per_m2": 0.19, "asymmetry": 0.33, "Vzz_axis": "along b", "isotope": "11B", "quadrupole_coupling_size_MHz": 0.189, "highest_NQR_line_MHz": 0.096}, "B2": {"Vzz_1e21_V_per_m2": -0.17, "asymmetry": 0.94, "Vzz_axis": "along a", "isotope": "11B", "quadrupole_coupling_size_MHz": 0.169, "highest_NQR_line_MHz": 0.097}, "B3": {"Vzz_1e21_V_per_m2": -0.05, "asymmetry": 0.75, "Vzz_axis": "along a", "isotope": "11B", "quadrupole_coupling_size_MHz": 0.049, "highest_NQR_line_MHz": 0.027}, "B4": {"Vzz_1e21_V_per_m2": 0.25, "asymmetry": 0.93, "Vzz_axis": "along a", "isotope": "11B", "quadrupole_coupling_size_MHz": 0.244, "highest_NQR_line_MHz": 0.139}, "B5": {"Vzz_1e21_V_per_m2": -0.08, "asymmetry": 0.44, "Vzz_axis": "along b", "isotope": "11B", "quadrupole_coupling_size_MHz": 0.074, "highest_NQR_line_MHz": 0.038}, "B6": {"Vzz_1e21_V_per_m2": 0.04, "asymmetry": 0.65, "Vzz_axis": "along c (towards a neighbouring B)", "isotope": "11B", "quadrupole_coupling_size_MHz": 0.041, "highest_NQR_line_MHz": 0.022}, "B7": {"Vzz_1e21_V_per_m2": -0.23, "asymmetry": 0.8, "Vzz_axis": "along a", "isotope": "11B", "quadrupole_coupling_size_MHz": 0.229, "highest_NQR_line_MHz": 0.126}, "B8": {"Vzz_1e21_V_per_m2": 0.49, "asymmetry": 0.17, "Vzz_axis": "along c", "isotope": "11B", "quadrupole_coupling_size_MHz": 0.479, "highest_NQR_line_MHz": 0.241}}}, "ground_state": {"method": "r²SCAN", "program": "dft", "energy_above_hull_meV_per_atom": 26, "magnetic_order": "antiferromagnetic", "kind_of_order_is_decided_in_this_method": false}, "notes_on_the_results": {"notes": ["At B5, a coarser mesh of k-points changes the gradient by 8%.", "By Löwdin's projections, B4's p orbital along the axis of Vzz holds 0.82 electrons, and the two across it 0.88 each on average; B7's p orbital along the axis of Vzz holds 0.88 electrons, and the two across it 0.92 each on average; B8's p orbital along the axis of Vzz holds 0.86 electrons, and the two across it 0.87 each on average. These counts move charge from anions to cations, so they compare only between sites with like neighbours, and to about 0.03 electron. In our tests an imbalance of under 0.2 electron followed the gradient poorly.", "At Mo1, Mo2, Mo3, Mn1, Mn2 and Mn3, a coarser mesh of k-points may change the gradient by up to a quarter, or by 0.04 × 10²¹ V/m² where it is small.", "Where the asymmetry is near 1, Vzz's sign and axis say little.", "The remaining notes are on the crystal's structure and ground state.", "The magnetic order is undecided, since the lowest states are too close to rank with confidence."]}, "run_times": {"this_property": ["r²SCAN single point with electric field gradients, 2 runs (28 atoms, spin-polarised): 63 s (200 k-points) and 2.0 min (504 k-points) on 16 vCPUs (AMD EPYC).", "r²SCAN single point (28 atoms, 364 k-points, spin-polarised): 92 s on 16 vCPUs (AMD EPYC).", "Together these used 74 vCPU-minutes."]}}